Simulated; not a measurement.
{"formula": "LaSc(PO4)2", "space_group": "P-3m1", "property": "band gap under pressure", "method": {"name": "r²SCAN, from cells of slightly less and more volume with the shape and atoms relaxed, at 0 K", "program": "dft", "known_error": "In our tests of r²SCAN on nine mostly stiff crystals without moments, the gap's dE/d ln V was on average 1.0 eV from the measured one and its dE/dP 7 meV per GPa, though a soft crystal's error per GPa can be many times that."}, "notes": ["The remaining notes are on the crystal's structure and ground state.", "The gap in r²SCAN is typically 20 to 30% too narrow, by our tests."], "structure": {"cell": {"a": 5.171, "c": 6.928}, "sites": [["La", "1a", 0, 0, 0], ["Sc", "1b", 0, 0, 0.5], ["P", "2d", "1/3", "2/3", 0.2259], ["O", "2d", "1/3", "2/3", 0.0059], ["O", "6i", 0.1715, 0.8285, 0.2994]], "relaxed_in": "r²SCAN", "starting_structure": "a calculated one from the Alexandria database"}, "values": {"gap_slope_with_pressure_meV_per_GPa": 46.9, "gap_slope_with_log_volume_eV": -5.59, "least_direct_gap_slope_with_log_volume_eV": -5.66, "hydrostatic_bulk_modulus_GPa": 119}, "ground_state": {"method": "r²SCAN", "program": "dft", "energy_above_hull_meV_per_atom": 62, "band_gap_eV": 4.45, "magnetic_order": "none"}, "notes_on_the_results": {"notes": ["With 2% less and more volume (steps of 0.02 in ln V), and the shape and atoms relaxed, the pressure changes by +2.49 and −2.27 GPa, which is a bulk modulus of 119 GPa. Each 1% of volume changes a by 0.28% and c by 0.44%.", "The r²SCAN gap changes by +108 meV when squeezed and by −115 meV when stretched, so dE/d ln V is −5.59 eV and dE/dP is 46.9 meV per GPa.", "The least direct gap changes by +110 meV when squeezed and by −117 meV when stretched, so its dE/d ln V is −5.66 eV and its dE/dP is 47.6 meV per GPa."]}, "run_times": {"this_property": ["r²SCAN relaxation in a fixed cell, 5 runs (12 atoms, 288 k-points): from 7 s (2 steps) to 13 s (4 steps) on 16 vCPUs (AMD EPYC), summing to 44 s.", "r²SCAN single point with band energies, 3 runs (12 atoms, 72 k-points, bands at 24 k-points): 6 to 7 s each on 4 vCPUs (AMD EPYC), summing to 20 s.", "Together these used 13 vCPU-minutes."]}}